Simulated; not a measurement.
{"formula": "KNaAmF6", "space_group": "P-1", "property": "electric field gradients and quadrupole couplings", "method": {"name": "r²SCAN", "program": "dft", "known_error": "In our tests on 74 crystals, none a known magnet or with a U, 83 quadrupole couplings lay typically 10% from the measured ones, but small ones can be far off, and in four salts with nearly degenerate d orbitals Fe's Mössbauer splittings were mostly 1.6 to 3 times too large."}, "notes": ["The gradients are for atoms at rest. Vzz is the tensor's principal value of largest size. A coupling is the size of eQVzz/h, for the isotope's tabulated quadrupole moment Q (Stone, IAEA, INDC(NDS)-0833, 2021). A site's number counts its element's sites in the structure's order.", "Spin–orbit coupling is left out, which can move the gradients at and beside Am. In our tests it moved some heavy elements' by next to nothing, and Bi's in Bi₂Se₃ by over half.", "The gradients are those of the magnetic state, whose order, uneven filling of the orbitals or slight distortion can give a site a gradient or an asymmetry that the structure's symmetry forbids. Where it makes a site's atoms differ, the largest is given. An NQR line leaves out the hyperfine field of that order, which would split it.", "The remaining notes are on the crystal's structure and ground state.", "Nearly all the compounds of Am from which the hull is built are copies of like elements' compounds, so a missing competing phase is likelier than usual.", "A partly filled 5f shell has several states in r²SCAN, and a calculation can end in one that is up to 0.1 eV per atom above the lowest, with another gap and another ranking of the magnetic orders. An order of the 5f electrons can distort a crystal far more here than it really does: in our tests it strained a cubic one by 3.5%. In our tests against measurement, r²SCAN bound trivalent americium too weakly, by about 0.8 eV for each Am atom, and tetravalent by 0.4. So it can make americium divalent where it really isn't.", "r²SCAN puts the filled 5f levels of americium too high and the empty ones too low, so the real gap may be much wider than r²SCAN's, as it was by 1.5 to 2 eV in our tests of three dioxides.", "r²SCAN can choose the wrong magnetic order, or give one to a crystal that really has none."], "caution": "The crystal's structure or ground state is in some doubt; see the notes after the results.", "structure": {"cell": {"a": 6.134, "b": 6.2, "c": 7.707, "alpha": 89.42, "beta": 89.68, "gamma": 60.43}, "sites": [["K", "2i", 0.1705, 0.1595, 0.3892], ["Na", "2i", 0.4935, 0.5073, 0.7817], ["Am", "2i", 0.1617, 0.1773, 0.8788], ["F", "2i", 0.0857, 0.8236, 0.8982], ["F", "2i", 0.1225, 0.7636, 0.3173], ["F", "2i", 0.1822, 0.4301, 0.0978], ["F", "2i", 0.236, 0.3783, 0.673], ["F", "2i", 0.3911, 0.8854, 0.6889], ["F", "2i", 0.4372, 0.8697, 0.087]], "relaxed_in": "r²SCAN", "starting_structure": "a guess, made by putting other elements into another crystal's structure, with its cell estimated from like compounds, by learned potentials and a fit to DFT's volumes"}, "values": {"sites": {"K": {"Vzz_1e21_V_per_m2": -1.05, "asymmetry": 0.58, "isotope": "39K", "quadrupole_coupling_size_MHz": 1.53, "highest_NQR_line_MHz": 0.806}, "Na": {"Vzz_1e21_V_per_m2": 1.68, "asymmetry": 0.35, "Vzz_axis": "along c", "isotope": "23Na", "quadrupole_coupling_size_MHz": 4.23, "highest_NQR_line_MHz": 2.16}, "Am": {"Vzz_1e21_V_per_m2": null}, "F1": {"Vzz_1e21_V_per_m2": 5.01, "asymmetry": 0.52}, "F2": {"Vzz_1e21_V_per_m2": 4.72, "asymmetry": 0.57}, "F3": {"Vzz_1e21_V_per_m2": 4.49, "asymmetry": 0.4}, "F4": {"Vzz_1e21_V_per_m2": 5.72, "asymmetry": 0.29}, "F5": {"Vzz_1e21_V_per_m2": 3.66, "asymmetry": 0.64}, "F6": {"Vzz_1e21_V_per_m2": 4.73, "asymmetry": 0.52}}}, "ground_state": {"method": "r²SCAN", "program": "dft", "energy_above_hull_meV_per_atom": 10, "magnetic_order": "ferromagnetic", "kind_of_order_is_decided_in_this_method": false}, "notes_on_the_results": {"notes": ["In 10²¹ V/m², Vzz comes out as −24.8 (asymmetry 0.69) at Am. That isn't given as a value, since the f shell may be partly filled, and this calculation can't be relied on for which of its orbitals are filled.", "The remaining notes are on the crystal's structure and ground state.", "The crystal's relaxation began in space group P-3 with 18 atoms in the primitive cell, and didn't keep that symmetry.", "The ground state's moments on americium are the spins alone, without the orbital moments that spin–orbit coupling brings. The real moments on americium, and their order, may be quite different, or they may vanish.", "The magnetic order is undecided, since the lowest states are too close to rank with confidence."]}, "run_times": {"this_property": ["r²SCAN single point with electric field gradients (18 atoms, 168 k-points, spin-polarised): 41 s on 16 vCPUs (AMD EPYC)."]}}